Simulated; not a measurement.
{"formula": "CoRu3", "space_group": "P-6m2", "property": "magnetocrystalline anisotropy and orbital moments", "method": {"name": "r²SCAN with spin–orbit coupling, in the projected form, by second variation, summed by tetrahedra", "program": "dft", "known_error": "On 20 ferromagnetic metals in our tests, given their measured structures and orders, it had the measured easy direction for 16 and the anisotropy constant within a factor of two for 10, but another order can reverse its sign. r²SCAN has no unique form for spins that can tilt. On 60 random magnets with small cells, in the DFT code but with smearing, older PAW data and coarser k-meshes, the spin–orbit part in its multicollinear form, which we trust less, differed from the projected form's by a median of 21%, and had the other sign for 6. In the projected form, second variation came within 10% of self-consistent runs for 56 of the 58 of those that had both."}, "notes": ["The anisotropy is for 0 K, and includes the dipolar energy. We haven't tested the orbital moments against measurements.", "An element's sites are numbered as they come in the structure.", "The remaining notes are on the crystal's structure and ground state.", "r²SCAN puts the magnetic metals Cr, Fe and Co too low in energy beside many of their compounds, so one that has been made can seem unstable, most of all where that element is among its competing phases.", "r²SCAN can give a metal moments that are too large, or that the real one lacks, and can choose the wrong order."], "structure": {"cell": {"a": 2.677, "c": 8.337}, "sites": [["Co", "1a", 0, 0, 0], ["Ru", "1b", 0, 0, 0.5], ["Ru", "2h", "1/3", "2/3", 0.2462]], "relaxed_in": "r²SCAN", "starting_structure": "an ordered model of a disordered alloy, made by putting other elements into a structure from the Materials Project or the Crystallography Open Database and relaxing it with the learned potential PET-OMat"}, "values": {"anisotropy_constant_MJ_per_m3": -0.59, "anisotropy_energy_meV_per_magnetic_atom": -0.19, "easy_plane_at_right_angles_to": "c", "direction_is_clear_of_the_k_point_error": true, "field_that_turns_it_out_of_the_plane_T": 3.8, "spin_magnetisation_T": 0.39, "orbital_moments_μB": {"spins along c": {"Co": 0.098, "Ru1": 0.009, "Ru2": 0.004}, "spins along a": {"Co": 0.085, "Ru1": 0.004, "Ru2": -0.002}}}, "ground_state": {"method": "r²SCAN", "program": "dft", "energy_above_hull_meV_per_atom": 108, "magnetic_order": "ferromagnetic"}, "notes_on_the_results": {"notes": ["Spin–orbit coupling is added to the collinear state by second variation. In r²SCAN the spin moments within atomic spheres are Co 1.82, Ru1 −0.19, Ru2 0.12 μB.", "The spins lie in the plane at right angles to c. Along c they cost 0.192 meV per magnetic atom more, so K = −0.59 MJ/m³, to within about 0.07 from the k-points and how they are summed.", "In meV per magnetic atom, the energy along a less that along c is made of −0.131 from spin–orbit coupling in second variation with smearing, −0.011 from removing the smearing and −0.050 from the dipolar fields between the atoms (without a sample's shape). Half the change in each element's spin–orbit energy is Co +0.056, Ru −0.184. That splits what two elements cause together equally between them, and would add up to the first part if second order were exact.", "Orbital moments are means over a site's atoms, projected on orthogonalised (Löwdin) atomic orbitals, in second variation, and positive where parallel to the atom's spin.", "As a magnet it has no easy axis, and so no magnetic hardness.", "The dipolar part is summed over the spin density of the run without spin–orbit coupling. It leaves out each atom's field on itself, taking an atom to be all the points that lie nearest to it. With touching spheres as the atoms, it would be −0.049 meV per magnetic atom, in place of −0.050.", "In its projected form, r²SCAN sees the spin density only along the direction that is being tested, so a tilt of the spins away from that direction has no exchange field.", "The finest k-mesh has 26,460 points. The directions' energies are summed on it by tetrahedra, which have no smearing but converge more slowly with the k-mesh. The density, the spin and orbital moments and the elements' shares have a Gaussian smearing of 0.1 eV. The PAW data and the cutoff, of 561 eV, are the defaults of the DFT code."]}, "run_times": {"this_property": ["r²SCAN single point (4 atoms, 980 k-points, spin-polarised): 13 s on 4 vCPUs (Intel Xeon).", "NumPy and SciPy, dipolar sum over the spin density: 2 s on 4 vCPUs (Intel Xeon).", "r²SCAN single point with force-theorem magnetic anisotropy, continued from the converged state, 2 runs (4 atoms, 980 k-points, spin-polarised): 87 s (7,840-point k-mesh for the non-self-consistent bands) and 3.4 min (26,460-point k-mesh for the non-self-consistent bands) on 4 vCPUs (Intel Xeon).", "Together these used 20 vCPU-minutes."]}}